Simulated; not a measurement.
{"formula": "RbAgPuSe3", "space_group": "Cmcm", "property": "magnetic ordering temperature, exchange couplings and magnons", "method": {"name": "r²SCAN+rVV10 fit to collinear orders' energies, with a classical Monte Carlo", "program": "The DFT code and UppASD 6.0.2", "known_error": "Our tests had too few crystals with such spins to give its error."}, "notes": ["The couplings are from the energies of collinear orders, with the relaxed crystal held. 12 runs were made, in cells of up to 24 atoms. The k-meshes have 32 to 81 points.", "The Curie–Weiss temperature is much rougher than an ordering temperature, and can have the wrong sign where couplings compete.", "With the same couplings, quantum spins S would have mean-field and Curie–Weiss temperatures (S + 1)/S times as large as these classical ones.", "The remaining notes are on the crystal's structure and ground state.", "A partly filled 5f shell has several states in r²SCAN, and a calculation can end in one that is up to 0.1 eV per atom above the lowest, with another gap and another ranking of the magnetic orders.", "r²SCAN puts the filled 5f levels of plutonium too high and the empty ones too low, so the real gap may be much wider than r²SCAN's.", "r²SCAN+rVV10 can choose the wrong magnetic order, or give one to a crystal that really has none."], "caution": "Some of these results are doubtful; see the notes after them.", "structure": {"cell": {"a": 4.249, "b": 14.728, "c": 10.815}, "sites": [["Rb", "4c", 0, 0.2536, 0.25], ["Ag", "4c", 0, 0.5429, 0.25], ["Pu", "4a", 0, 0, 0], ["Se", "4c", 0, 0.9357, 0.25], ["Se", "8f", 0, 0.3738, 0.54]], "relaxed_in": "r²SCAN+rVV10", "starting_structure": "a calculated one from the Open Quantum Materials Database"}, "values": {"neel_temperature_K": null}, "ground_state": {"method": "r²SCAN+rVV10", "program": "dft", "energy_above_hull_meV_per_atom": 0, "magnetic_order": "antiferromagnetic"}, "notes_on_the_results": {"notes": ["Because of the f moments of Pu, none of the figures below is given as a value.", "They are fitted to E = −Σ J e·e over pairs of unit vectors, so a positive J favours parallel spins. There are 4 couplings, out to 7.7 Å, which take in those of longer bonds. The model lacks a coupling between spins two steps apart along a row of neighbours, at 8.5 Å, which no order in a merely doubled cell can show. The fit misses the energies by 0.20 meV per spin, where those energies span 36 meV per spin. The spins are Pu 4.0 μB, by the orders' net moments. Spin–orbit coupling is left out, and the functional describes the f moments of Pu badly, so what follows may be far from the truth.", "The chief couplings in meV, each with the first atom's number of such neighbours and how their spins lie: Pu–Pu +8.8 (2 at 4.25 Å, parallel), +8.9 (2 at 5.41 Å, parallel), +0.43 (4 at 6.88 Å, parallel), −0.31 (4 at 7.66 Å, opposed).", "All of one atom's couplings add up to: Pu +38.3 meV. In such a sum each counts as positive where it favours this order. In the model, parallel spins lie 1.2 meV per spin above this order, with the structure held.", "In the model this order is stable against every small turn, so no spiral, canting or other order lies lower. But the coupling that the model lacks, two steps along a row, can turn such an order into a spiral, and usually lowers the ordering temperature. So a spiral isn't ruled out for the crystal.", "In a classical Monte Carlo (UppASD) it orders at 88 K, against 148 K in mean field. The Curie–Weiss temperature is +139 K for these classical spins.", "Magnons, by UppASD's linear spin-wave theory without anisotropy: their band is 36 meV wide, and long waves travel at 2.1 km/s in the fastest direction and 0.70 in the slowest.", "The remaining notes are on the crystal's structure and ground state.", "The ground state's moments on plutonium are the spins alone, without the orbital moments that spin–orbit coupling brings. The real moments on plutonium, and their order, may be quite different, or they may vanish.", "The ground state's band edges weren't searched for again with spin–orbit coupling, so its gap with that may be too wide."]}, "run_times": {"this_property": ["r²SCAN+rVV10 single point, 12 runs (spin-polarised): from 32 s (12 atoms, 81 k-points) to 3.7 min (24 atoms, 36 k-points) on 16 vCPUs (Intel Xeon), summing to 25 min.", "UppASD, classical Heisenberg Monte Carlo temperature scan with the model's ground state and spin waves (4 spins and 24 couplings per cell, supercells of some thousands of spins): 18 s on 16 vCPUs (Intel Xeon).", "Together these used 6.7 vCPU-hours."]}}